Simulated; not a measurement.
{"material": "I-43d Y₂C₃(110) on Pm-3m SrHg(110)", "family": "joints between two conductors", "design": {"substrate": "SrHg", "film": "Y2C3", "fit": 1}, "method": "One abrupt interface between two stoichiometric slabs in vacuum, at 0 K, with the film strained to the substrate. Indices are on the axes of each space group's standard setting. Each crystal was relaxed beforehand in r²SCAN+rVV10 in VASP. The learned potential PET-MAD ranked its faces and endings, and with D3 chose the arrangement, and but for magnetic metals and some other magnets set the film's thinning and inner displacements and each slab's far face, which DFT holds as they are. r²SCAN+rVV10 in our DFT code (PAW, 480 eV, dipole correction) relaxed up to 6 Å on each side of the interface, and the same atoms of each slab alone, for up to three pairs of endings. The values are those of the pair with the highest work of separation less the cost of its two cuts, which is the potential's less what the bare slabs gain in DFT.", "check_against_measurements": {"summary": "The works were compared with published values for 30 pairs. The 6 pairs of solid elements, whose values rest on estimated surface energies, were 0.27 J/m² off (root mean square), but the 24 of a metal on a carbide, nitride or boride, mostly measured as liquid drops and then raised by 28% (the median by which the solid metals' calculated surface energies exceed their liquids' measured surface tensions), were 1.3 J/m² too high on average, and their differences hardly beat predicting none (1.15 against 1.26 J/m²). The work functions of 41 faces, nearly all of elements, were 0.31 eV off, and 0.11 eV too low on average. Works between other compounds, and the distance, are unchecked. About a fifth of the library was added after this comparison: most of its magnets, ordered alloys and semimetals, every crystal of over 24 atoms, and those with Pr, Nd or a noble gas.", "properties": {"work of separation": {"bar": "missed, with an error in a change of 1.18 J/m², against a bar of 0.45 and 1.44 for predicting no change", "least_change_taken_as_resolved": "1.45 J/m²"}, "contact potential": {"bar": "missed, with an error in a change of 0.41 eV, against a bar of 0.30 and 0.82 for predicting no change", "least_change_taken_as_resolved": "0.45 eV"}}}, "warnings": ["Nothing tests how far the two crystals would react in time, or whether this interface could be grown. Other faces, endings or oxygen contents can give very different values."], "caution": "Some of these results are doubtful; see the notes after them.", "substrate": {"formula": "SrHg", "space_group": "Pm-3m", "lattice_lengths_A": [3.949, 3.949, 3.949], "face": "(110)", "cells_in_the_ending": 1, "outer_planes_before_relaxing": "SrHg, SrHg at 2.8 Å", "on_the_relaxed_bare_face": "each element's outermost atom lies at a depth of 0.0 Å for Sr and 0.2 Å for Hg", "bare_work_function_eV": 2.95}, "film": {"formula": "Y2C3", "space_group": "I-43d", "lattice_lengths_A": [8.221, 8.221, 8.221], "face": "(110)", "cells_in_the_ending": 1, "outer_planes_before_relaxing": "Y₂C, Y at 0.6 Å, C₃ at 1.4 Å, C at 1.7 Å", "on_the_relaxed_bare_face": "each element's outermost atom lies at a depth of 0.0 Å for Y and 0.3 Å for C", "note": "The lattice lengths are the unstrained crystal's, and the bare levels the strained film's.", "bare_work_function_eV": 3.14}, "fit": "1 cell of Y₂C₃(110) on 2 of SrHg(110), with [1-11] along [1-11], in 44.1 Å² and 60 atoms; the film is strained by −3.9% and −3.9% in the plane and +3.8% along its normal", "values": {"work_of_separation_J_per_m2": 1.66, "shortest_distance_across_A": 2.75, "contact_potential_eV": 0.19}, "standard_errors": {}, "definitions": {"work_of_separation_J_per_m2": "The energy to part the interface into two relaxed slabs, with the film still strained.", "shortest_distance_across_A": "The shortest distance between an atom of the substrate and one of the film.", "contact_potential_eV": "The film's work function less the substrate's, on the bare faces that join."}, "search": ["the learned potential PET-MAD, with D3's dispersion, relaxed 30 placings of 3 pairs of endings, and has a work of separation of 1.71 J/m² for this one", "SrHg ends, before relaxing and in one cell of its face, in SrHg, SrHg at 2.8 Å", "Y₂C₃ ends, before relaxing and in one cell of its face, in Y₂C, Y at 0.6 Å, C₃ at 1.4 Å, C at 1.7 Å"], "other_endings": ["in the same DFT with Y₂C₃ ending in YC, Y at 0.6 Å, C₃ at 1.4 Å, C at 1.7 Å (the cut goes through a plane of Y₂C₂, and leaves it partly filled, with YC), which ranks 0.36 J/m² behind: contact potential −0.70 eV and work of separation 1.43 J/m², with a bare work function of 2.25 eV for Y₂C₃ and C–Sr nearest across (its joined cell's furthest atom, of C, moved 0.58 Å)", "in the same DFT with Y₂C₃ ending in C, Y at 0.3 Å, C₃ at 1.1 Å, C at 1.5 Å, which ranks 0.36 J/m² behind: contact potential −0.26 eV and work of separation 1.31 J/m², with a bare work function of 2.69 eV for Y₂C₃ and C–Hg nearest across (its joined cell's furthest atom, of C, moved 0.93 Å; less sure, for a slab that may have changed form)"], "bonding": "shortest distance across 2.75 Å (C–Sr, the film's atom first); contacts within 1.17 times their covalent radii and 0.7 Å of both atoms' shortest: C–Sr 11.3 per nm² at 2.75–3.11 Å, Y–Hg 9.1 per nm² at 3.05–3.56 Å, Y–Sr 4.5 per nm² at 3.35–3.69 Å", "structure": {"cell_A": [[3.949, 5.584, 0.0], [-3.949, 5.584, 0.0], [0.0, 0.0, 38.4]], "symbols": "Sr Hg Sr Hg Sr Hg Sr Hg Sr Hg Sr Hg Sr Hg Sr Hg Sr Hg Sr Hg C Y C C C C Y C Y Y C Y C C C C Y C Y Y C Y C C C C Y C Y Y C Y C C C C Y C Y Y", "substrate_atoms": 20, "positions_from_the_learned_potential_A": [[3.95, 5.58, 6.7], [1.97, 2.79, 6.88], [0.0, 2.79, 9.56], [-1.98, 5.59, 9.47], [0.0, 0.0, 12.31], [1.97, 2.79, 12.31], [-0.02, 2.7, 15.12], [-1.91, 5.68, 14.85], [-1.43, 9.01, 19.23], [-3.72, 5.71, 17.3], [-0.0, 5.58, 6.7], [1.97, 8.37, 6.88], [0.0, 8.38, 9.56], [1.97, 5.59, 9.47], [-0.0, 5.58, 12.31], [1.97, 8.38, 12.31], [0.01, 8.55, 15.14], [1.8, 5.63, 15.27], [-0.5, 5.5, 17.67], [1.89, 7.75, 17.92], [0.79, 4.14, 31.7], [-0.85, 9.29, 31.56], [-0.24, 4.68, 31.22], [0.38, 7.41, 30.7], [1.52, 7.95, 30.5], [3.82, 5.49, 30.31], [-1.71, 6.22, 30.1], [0.02, 0.39, 29.07], [-0.29, 2.9, 29.4], [1.55, 5.7, 29.29], [-1.7, 8.68, 29.45], [0.57, 9.16, 28.5], [-1.81, 8.18, 28.22], [0.05, 4.7, 27.49], [-1.06, 5.09, 28.1], [2.13, 7.47, 27.46], [-3.28, 6.46, 26.86], [2.28, 6.76, 26.33], [1.9, 4.18, 26.2], [-0.08, 6.96, 26.21], [0.34, 9.57, 26.18], [-1.26, 3.63, 25.63], [0.33, 10.24, 25.0], [0.69, 2.14, 24.68], [-1.94, 7.72, 24.83], [0.24, 5.26, 24.48], [2.67, 6.4, 23.92], [0.33, 6.09, 23.4], [-0.09, 8.64, 23.21], [-2.02, 5.75, 23.27], [-1.68, 3.27, 22.87], [0.74, 3.54, 22.71], [-1.29, 2.37, 21.92], [-0.08, 10.14, 21.29], [2.63, 4.96, 21.58], [-1.83, 7.47, 21.42], [0.75, 6.41, 21.12], [-1.65, 6.36, 20.7], [-1.98, 4.07, 20.37], [-0.08, 1.18, 20.3]], "relaxed_positions_A": [[3.95, 5.58, 6.7], [1.97, 2.79, 6.88], [0.0, 2.79, 9.56], [-1.98, 5.59, 9.47], [0.0, 0.0, 12.31], [1.97, 2.79, 12.31], [-0.05, 2.69, 15.11], [-1.92, 5.7, 14.82], [-1.43, 8.99, 19.11], [-3.77, 5.67, 17.26], [-0.0, 5.58, 6.7], [1.97, 8.37, 6.88], [0.0, 8.38, 9.56], [1.97, 5.59, 9.47], [0.0, 5.58, 12.31], [1.97, 8.38, 12.31], [0.03, 8.55, 15.12], [1.78, 5.6, 15.22], [-0.54, 5.5, 17.65], [1.87, 7.63, 17.9], [0.84, 4.05, 31.6], [-0.79, 9.2, 31.46], [-0.19, 4.59, 31.12], [0.44, 7.32, 30.61], [1.58, 7.86, 30.4], [3.87, 5.4, 30.21], [-1.65, 6.13, 30.01], [0.07, 0.3, 28.97], [-0.24, 2.81, 29.3], [1.6, 5.61, 29.2], [-1.64, 8.59, 29.36], [0.62, 9.07, 28.41], [-1.76, 8.09, 28.13], [0.1, 4.61, 27.4], [-1.01, 5.0, 28.0], [2.18, 7.38, 27.36], [-3.23, 6.37, 26.77], [2.33, 6.67, 26.24], [1.96, 4.09, 26.11], [-0.02, 6.87, 26.11], [0.4, 9.48, 26.09], [-1.22, 3.54, 25.54], [0.38, 10.17, 24.91], [0.72, 2.08, 24.58], [-1.91, 7.64, 24.76], [0.29, 5.17, 24.38], [2.73, 6.29, 23.78], [0.38, 6.11, 23.4], [-0.0, 8.58, 23.11], [-1.96, 5.71, 23.21], [-1.62, 3.29, 22.77], [0.79, 3.47, 22.62], [-1.32, 2.31, 21.87], [-0.05, 10.09, 21.23], [2.64, 4.86, 21.55], [-1.85, 7.36, 21.3], [0.75, 6.32, 21.01], [-1.6, 6.35, 20.45], [-1.97, 3.97, 20.26], [-0.08, 1.1, 20.24]], "largest_force_eV_per_A": 0.051}, "notes_on_the_results": {"warnings": ["The joined cell has rearranged, moving an atom of Hg in SrHg by 3.3 Å, and another search could end elsewhere.", "The crystals have begun to react or mix, and the values include that. These atoms have lost at least half of their shortest bonds to their own crystal, and are bonded to the other: 1 Sr of SrHg (from Hg to C).", "In the joined cell, through much of the slab of Y₂C₃, some distances between neighbours have changed by about 0.4 Å beyond any strain, so it may no longer have the structure that is named."]}, "run_times": ["structure search with the learned potential PET-MAD and D3 (60 atoms): 345 s on 16 vCPUs (AMD EPYC).", "r²SCAN+rVV10 relaxation of a slab in our DFT code, 4 runs (20 to 60 atoms): 27 to 486 s each on 16 vCPUs (AMD EPYC, Intel Xeon).", "r²SCAN+rVV10 single point of a slab in our DFT code, 5 runs (20 to 60 atoms): 38 to 171 s each on 16 vCPUs (AMD EPYC, Intel Xeon).", "r²SCAN+rVV10 relaxation of a slab in our DFT code (60 atoms): 570 s on 16 vCPUs (AMD EPYC).", "r²SCAN+rVV10 relaxation of a slab in our DFT code, 3 runs (40 to 60 atoms): 717 to 1,569 s each on 16 vCPUs (AMD EPYC, Intel Xeon).", "r²SCAN+rVV10 single point of a slab in our DFT code, 2 runs (40 to 60 atoms): 146 to 382 s each on 16 vCPUs (AMD EPYC)."]}